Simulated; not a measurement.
{"formula": "NiVTe2", "space_group": "Cmce", "property": "band gap", "method": {"name": "HSE06, without phonons or spin–orbit coupling", "program": "dft", "known_error": "In our tests on 44 magnetic insulators of 3d metals, HSE06 missed the measured gap, mostly an edge of absorption, by 0.7 eV on average, and was usually too wide."}, "notes": ["Whether the gap is direct is judged in the zone of the magnetic cell, which is twice as large as the crystal's primitive cell and folds its bands.", "Spin–orbit coupling, which is left out, may narrow or close this gap.", "In our tests on 257 tellurides, it took 0.2 eV off the gap in the median, and up to 0.6.", "HSE06 can open a false gap in a magnetic chalcogenide, pnictide or intermetallic compound of V, Cr, Fe, Co or Ni that is really a metal, or make a real gap far too wide: in one of our tests three times the measured one.", "HSE06 with spin–orbit coupling isn't set up here for magnets.", "The remaining notes are on the crystal's structure and ground state.", "r²SCAN+rVV10 can give a metal moments that are too large, or that the real one lacks, and can choose the wrong order."], "values": {"band_gap_eV": 0.27, "gap_type": "indirect", "least_direct_gap_eV": 0.63, "band_gap_with_spin_orbit_eV": null}, "structure": {"cell": {"a": 7.847, "b": 14.568, "c": 6.131}, "sites": [["Ni", "8f", 0, 0.0602, 0.1503], ["V", "8d", 0.2868, 0, 0], ["Te", "8e", 0.25, 0.157, 0.25], ["Te", "8f", 0, 0.1057, 0.7517]], "relaxed_in": "r²SCAN+rVV10", "starting_structure": "a calculated one from the Alexandria database"}, "ground_state": {"method": "r²SCAN+rVV10", "program": "dft", "energy_above_hull_meV_per_atom": 13, "band_gap_eV": 0.0, "band_gap_with_spin_orbit_eV": 0.0, "magnetic_order": "antiferromagnetic"}, "notes_on_the_results": {"notes": ["The remaining notes are on the crystal's structure and ground state.", "The crystal's relaxation began in space group P2_1/c with 16 atoms in the primitive cell, and ended within 0.03 Å of the higher symmetry of space group Cmce."]}, "run_times": {"this_property": ["HSE06 single point with band energies, 4 runs (32 atoms, 12 k-points, spin-polarised): from 3.1 min to 4.3 min (both of those: bands at 10 k-points) on 32 vCPUs (AMD EPYC), summing to 16 min.", "PBEsol+U single point, 4 runs (32 atoms, 4 k-points, spin-polarised): 25 to 36 s each on 4 vCPUs (AMD EPYC), summing to 2.0 min.", "PBEsol+U search for the lowest filling of the orbitals (32 atoms, 4 k-points, spin-polarised, light settings): 1.7 min on 16 vCPUs (AMD EPYC).", "Together these used 9.0 vCPU-hours."]}}